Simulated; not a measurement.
{"material": "amorphous Ge₂₅Si₈S₃₄Se₃₃", "nominal_atomic_percent": {"Ge": 25.0, "S": 34.0, "Se": 33.0, "Si": 8.0}, "how_its_cells_were_made": "A learned potential (a NEP) cooled 6 melts of about 100 atoms (starting temperature 1200 K) at 0.7 K/ps, under 0.3 GPa, and another, PET-MAD, annealed them. VASP, in r²SCAN+rVV10 without spin, then relaxed each glass's atoms and volume at 0 K. The melts were cooled under a load, which was chosen to bring six trial glasses near their measured densities. So fast a quench leaves more disorder than a real glass has, and the composition may really crystallise or unmix.", "cell": "Number 6 of 6. One cell's values scatter about the glass's.", "atoms_in_the_cell": {"Ge": 25, "S": 34, "Se": 33, "Si": 8}, "structure": {"method": "A learned potential's quench, last relaxed in r²SCAN+rVV10 by our DFT code.", "cubic_cell_side_angstrom": 14.314, "positions_angstrom": {"Ge": [[10.53, 7.27, 7.04], [3.26, 4.26, 6.23], [7.03, 9.95, 9.52], [10.58, 6.57, 13.17], [8.2, 0.6, 13.0], [13.93, 8.51, 4.42], [1.8, 1.41, 0.3], [5.21, 2.05, 13.86], [6.16, 14.01, 1.72], [11.49, 1.12, 14.19], [14.12, 1.33, 2.53], [12.07, 14.05, 5.29], [1.64, 12.51, 9.15], [2.79, 3.42, 12.01], [9.6, 0.95, 9.64], [7.58, 7.88, 12.5], [4.6, 7.45, 1.64], [0.76, 7.16, 7.5], [11.35, 9.77, 12.67], [10.9, 10.7, 4.09], [7.44, 6.28, 3.04], [8.9, 1.68, 6.26], [11.65, 3.42, 11.29], [1.88, 7.7, 2.75], [8.18, 4.24, 4.97]], "S": [[12.93, 10.37, 14.14], [12.27, 2.26, 1.67], [6.64, 5.85, 5.08], [6.93, 13.42, 3.76], [11.21, 7.91, 11.46], [11.38, 9.37, 7.79], [11.65, 11.52, 11.32], [1.68, 2.55, 2.25], [9.42, 1.9, 0.03], [13.34, 3.8, 9.9], [3.54, 1.89, 10.57], [1.85, 2.95, 7.65], [0.92, 2.74, 13.05], [7.15, 2.28, 5.0], [6.65, 1.94, 12.17], [9.1, 13.78, 11.28], [6.02, 5.75, 1.42], [5.83, 11.18, 11.0], [11.5, 13.24, 0.19], [6.13, 1.93, 1.58], [0.18, 13.69, 10.29], [9.11, 4.83, 3.01], [4.2, 3.99, 13.69], [4.32, 11.5, 5.45], [2.6, 6.87, 0.82], [3.98, 0.42, 5.4], [8.45, 5.93, 13.09], [8.6, 11.32, 8.82], [11.66, 0.91, 8.68], [5.26, 9.23, 0.45], [8.12, 0.52, 8.01], [0.66, 9.58, 2.73], [8.32, 8.26, 7.01], [10.04, 10.98, 2.01]], "Se": [[9.45, 3.19, 10.38], [3.64, 0.32, 13.58], [14.17, 7.46, 9.7], [0.54, 13.86, 1.15], [7.95, 8.6, 3.04], [5.15, 3.87, 7.87], [1.12, 12.84, 6.87], [13.41, 5.57, 6.82], [11.55, 8.42, 4.21], [2.98, 6.58, 7.4], [8.73, 9.79, 13.59], [12.8, 12.12, 4.1], [0.45, 13.12, 12.43], [4.03, 13.02, 2.1], [11.92, 4.67, 13.31], [5.25, 8.11, 12.87], [4.02, 13.24, 8.81], [10.66, 6.09, 9.39], [13.99, 1.14, 4.9], [5.24, 9.52, 8.03], [3.98, 8.03, 3.84], [7.83, 7.84, 10.19], [10.08, 0.64, 4.45], [9.24, 11.45, 5.56], [11.06, 7.46, 1.02], [2.63, 5.17, 10.49], [2.21, 10.43, 10.09], [7.27, 13.04, 14.19], [0.49, 9.3, 6.43], [0.34, 6.31, 3.86], [9.76, 3.86, 6.69], [11.94, 13.33, 7.58], [12.38, 1.3, 12.03]], "Si": [[4.86, 13.15, 4.2], [4.35, 10.95, 9.5], [12.71, 12.21, 13.05], [3.31, 3.43, 9.07], [12.86, 5.71, 9.04], [3.36, 13.06, 6.52], [9.45, 10.0, 7.33], [9.44, 9.04, 1.39]]}}, "density": {"method": "The volume that VASP's r²SCAN+rVV10 gave after the learned potential's quench.", "known_error": "It was about 4% under the measured density in 32 chalcogenide glasses and films.", "g_per_cm3": 3.25}, "thermal_conductivity": {"method": "Calculated by the harmonic theory of Allen and Feldman, in r²SCAN+rVV10 without spin, by our plane-wave PAW DFT code. That relaxed the cell's atoms again at its volume, to 0.003 eV/Å, and found its force constants by perturbation theory, at 300 eV and Γ. They were interpolated to 4×4×4 wavevectors, with the long-ranged forces of the Born charges. A mode's diffusivity sums its couplings to the others by the heat flux, and we gave that sum's delta function a Gaussian's standard deviation of 0.55 meV, which is four spacings of the lower half of the modes. The modes have Bose–Einstein statistics, and the structure is frozen at every temperature. Anharmonicity, the long free paths of sound waves, any electrons' heat and a film's interfaces are left out.", "known_error": "It usually reads low, and it failed its check on changes. For about 35 chalcogenide glasses and films at room temperature, it gave a median of about 0.75 of the measured value, and 0.6 to 1.15 for eight in ten. Most bulk selenides read about 0.7, as did Ge₂Sb₂Te₅, the best-measured film, while one laboratory's films and two Te-rich glasses mostly read high. It followed the changes among bulk Ge–Ga–Se glasses, but among like tellurides it did worse than assuming none. Other temperatures are unchecked, and many such glasses soften or crystallise below 600 K.", "at_300_k_w_per_m_k": 0.182, "along_x_y_and_z_at_300_k_w_per_m_k": [0.189, 0.139, 0.217], "by_temperature_w_per_m_k": {"100 K": 0.154, "150 K": 0.168, "200 K": 0.175, "250 K": 0.179, "300 K": 0.182, "400 K": 0.184, "500 K": 0.185, "600 K": 0.186}}, "dielectric_response": {"method": "Perturbation theory in r²SCAN+rVV10 by our DFT code, on one shifted k-point, with the ions' part from the harmonic modes at Γ. One soft mode can dominate that part in a cell.", "known_error": "These weren't checked against measurements, and defect levels in a quenched cell's gap can inflate them. In 99 chalcogenide cells the electronic constant was a median 6% above that of a method in VASP, and the static one 9%.", "electronic_dielectric_constant": 5.16, "static_dielectric_constant": 9.01, "mean_born_charges_e": {"Ge": 2.41, "S": -1.29, "Se": -1.07, "Si": 2.36}}, "run_times": ["r²SCAN+rVV10 relaxation, perturbation theory with a field and Allen–Feldman sums in our DFT code (100 atoms): 788 s on 16 vCPUs (AMD EPYC)."]}